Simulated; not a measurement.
{"formula": "CuTeF6", "space_group": "P-1", "property": "electronic permittivity and Born charges", "method": {"name": "HSE06 perturbation theory, with the ions held, on the structure from r²SCAN, in its magnetic order", "program": "dft", "known_error": "In our tests of HSE06 on 15 magnetic insulators, beside four in which it gave no value or didn't finish, the electronic permittivity was typically 6% from the measured one, and no crystal's mean error was much over 10%, except in two compounds of Eu, whose values were 20 and 51% too high."}, "notes": ["The indices and the reflectance, at normal incidence, hold well below the gap and above the vibrations, and the polarisability is by Clausius and Mossotti's relation. A single permittivity is a mean over directions, and the single index and the reflectance follow from the mean electronic permittivity. The principal indices are listed lowest first, and the birefringence is their spread.", "Tensors have x along a and y in the plane of a and b, and a Born tensor is that of the atom at its site's listed position, with a row for each direction of the field. An element's sites are numbered in the structure's order.", "The structure's stability wasn't tested in HSE06.", "The values leave out spin–orbit coupling.", "The remaining notes are on the crystal's structure and ground state.", "r²SCAN can choose the wrong magnetic order, or give one to a crystal that really has none."], "caution": "Some of these results are doubtful; see the notes after them.", "values": {"electronic_permittivity": 2.8, "refractive_index": 1.67, "principal_refractive_indices": [1.604, 1.695, 1.718], "birefringence": 0.115, "reflectance_below_the_gap": 0.063, "electronic_polarisability_Å3_per_formula_unit": 10.3, "electronic_permittivity_tensor": [[2.87, 0.01, 0.01], [0.01, 2.65, 0.16], [0.01, 0.16, 2.87]], "born_charges_e": [{"site": "Cu", "mean": 2.65, "tensor": [[2.7, 0.73, 0.01], [-0.48, 2.33, 0.24], [-0.17, 0.2, 2.91]]}, {"site": "Te", "mean": 5.2, "tensor": [[5.19, -0.31, -0.04], [0.43, 5.12, 0.03], [-0.02, 0.03, 5.29]]}, {"site": "F1", "mean": -1.36, "tensor": [[-1.91, -0.57, -1.24], [-0.47, -0.71, -0.46], [-1.18, -0.44, -1.46]]}, {"site": "F2", "mean": -1.35, "tensor": [[-1.48, 0.7, 1.04], [0.82, -1.13, -0.78], [1.02, -0.73, -1.45]]}, {"site": "F3", "mean": -1.21, "tensor": [[-0.56, -0.34, 0.22], [-0.32, -1.89, 1.11], [0.25, 1.05, -1.2]]}]}, "structure": {"cell": {"a": 5.202, "b": 5.234, "c": 5.588, "alpha": 62.85, "beta": 89.7, "gamma": 62.15}, "sites": [["Cu", "1a", 0, 0, 0], ["Te", "1f", 0.5, 0, 0.5], ["F", "2i", 0.1235, 0.1198, 0.2403], ["F", "2i", 0.2348, 0.1316, 0.7548], ["F", "2i", 0.3947, 0.4843, 0.2587]], "relaxed_in": "r²SCAN", "starting_structure": "a calculated one from the Alexandria database"}, "ground_state": {"method": "r²SCAN", "program": "dft", "energy_above_hull_meV_per_atom": 119, "magnetic_order": "antiferromagnetic"}, "notes_on_the_results": {"notes": ["Where the gap without exact exchange is narrow or closed, as it is here, HSE06's electronic permittivity can be far off.", "The remaining notes are on the crystal's structure and ground state.", "The crystal's relaxation began in space group R-3 with 8 atoms in the primitive cell, and didn't keep that symmetry.", "Without a U, the gap in r²SCAN of a compound with moments on an open d shell can be several times too narrow."]}, "run_times": {"this_property": ["HSE06 single point (16 atoms, 36 k-points, spin-polarised): 20 s on 16 vCPUs (AMD EPYC).", "HSE06 DFPT permittivity and Born charges with their ground state (16 atoms, 36 k-points, further k-points of its own for the field's response, spin-polarised): 9.7 min on 32 vCPUs (Intel Xeon).", "Together these used 5.2 vCPU-hours."]}}